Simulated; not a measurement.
{"formula": "Ba2CuWO6", "space_group": "C2/m", "property": "magnetic ground state among collinear orders", "method": {"name": "r²SCAN", "program": "dft", "known_error": "On insulators without a U in our tests, it told rightly whether a magnet has a net moment or is an antiferromagnet in 124 of 135, missed measured ordered moments by 0.4 μB on average, and gave an order to 9 of 22 that really have none. Its competing phases and elements may have used any of our builds. Put on one zero, their energies agreed within 0.13 meV per atom in nine of ten, but about one magnetic run in fifty ended in another state."}, "notes": ["The moments are spins alone, and a site's is that within a sphere whose radius is about 0.4 of its atom's shortest bond.", "A label such as O4 counts that element's sites, in the structure's order.", "The values with spin–orbit coupling rest on a further run, with no atom moved and the spins started along c. All the others leave it out."], "caution": "Some of these results are doubtful; see the notes after them.", "structure": {"cell": {"a": 10.242, "b": 5.695, "c": 10.022, "beta": 107.91}, "sites": [["Ba", "4i", 0.1296, 0, 0.3791], ["Ba", "4i", 0.2829, 0, 0.8502], ["Cu", "4i", 0.4046, 0, 0.2156], ["W", "2a", 0, 0, 0], ["W", "2d", 0, 0.5, 0.5], ["O", "4i", 0.1825, 0, 0.127], ["O", "4i", 0.3643, 0, 0.5959], ["O", "8j", 0.0513, 0.2417, 0.8908], ["O", "8j", 0.1037, 0.2679, 0.6308]], "relaxed_in": "r²SCAN", "starting_structure": "a calculated one from the Alexandria database"}, "values": {"magnetic_order": "antiferromagnetic", "kind_of_order_is_decided_in_this_method": true, "net_moment_μB_per_formula_unit": 0.0, "site_moments_μB": {"Cu": [0.65, -0.65], "O4": [0.1, -0.1], "O3": [0.05, -0.05]}, "with_spin_orbit": {"sizes_of_spin_moments_μB": {"Cu": 0.65}}, "without_it_on_the_same_k_points": {"sizes_of_spin_moments_μB": {"Cu": 0.65}}, "list_of_orders_from_another_structure_or_filling": [{"order": "spins opposed in 2/3 of the Cu–Cu pairs at 5.27 Å and none at 5.40 Å", "energy_meV_per_magnetic_atom": -0.5}, {"order": "parallel spins", "energy_meV_per_magnetic_atom": 0}, {"order": "spins opposed in none of the Cu–Cu pairs at 5.27 Å and all at 5.40 Å", "energy_meV_per_magnetic_atom": 1.2}, {"order": "spins opposed in 1/3 of the Cu–Cu pairs at 5.27 Å and half at 5.40 Å", "energy_meV_per_magnetic_atom": 20}, {"order": "spins opposed in all of the Cu–Cu pairs at 5.27 Å and none at 5.40 Å", "energy_meV_per_magnetic_atom": 103}, {"order": "the ground state's order (spins opposed in all of the Cu–Cu pairs at 5.27 Å and all at 5.40 Å)", "energy_meV_per_magnetic_atom": 104}]}, "ground_state": {"method": "r²SCAN", "program": "dft", "energy_above_hull_meV_per_atom": 37}, "notes_on_the_results": {"notes": ["By their coarse meshes of k-points, the list's energies can be several meV off.", "The runs in the list of orders had another structure, spin state or filling of the orbitals than the ground state, so their energies don't measure the coupling of its spins.", "The crystal's relaxation began in space group R-3m with 20 atoms in the primitive cell, and didn't keep that symmetry.", "Another structure of this formula, one from the Materials Project in space group I4/mmm, lies 25 meV per atom below the crystal.", "Spins are opposed in all of the Cu–Cu pairs at 5.26 Å and in all at 5.33 Å. The spins form alternating (001) layers, 4.1 to 5.4 Å apart.", "This is the lowest state found from 18 collinear starts. The list's distances and energies, per Cu, are from rougher runs with fewer k-points, on the structure to which parallel spins first relaxed. With the two compared states relaxed and with the full k-points, this state lies 16.1 meV per Cu below parallel spins. The order that is lowest in the list has no final run to set against this one, so the pattern of the opposed spins is in doubt. The list leaves out further states, from +61 up.", "This order ends lower than in the list, after a relaxation that strains the crystal by up to 3.2% and shifts atoms by up to 0.26 Å.", "Parallel spins gain 193 meV per Cu on leaving the crystal's symmetry, under which the electrons share a degenerate level's orbitals equally. That comes from filling some of those orbitals rather than others, together with the distortion, and mostly from the filling if the atoms hardly move. The comparison of the orders allows for it.", "Without a U, the gap in r²SCAN of a compound with moments on an open d shell can be several times too narrow."]}}